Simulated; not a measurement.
{"formula": "ZnCoTeO6", "space_group": "P-31c", "property": "lattice thermal conductivity", "of": {"temperature_K": 600}, "method": {"name": "the phonons' Boltzmann equation with three-phonon, four-phonon and isotope scattering but none by spins, and wave-like tunnelling between branches, on forces from r²SCAN+U", "program": "The DFT code, phono3py 4.13 and FourPhonon 1.3, with our own scripts for the force constants", "known_error": "In our test of r²SCAN near 300 K on 7 crystals with such strongly damped phonons, it was typically a factor of 1.4 from the measured value, and mostly too low. None of those was a metal or a magnet, or held hydrogen."}, "notes": ["The crystal is taken as perfectly ordered, and any mixing of its elements on one kind of site, as in a solid solution, would usually lower the conductivity, and greatly if their masses differ widely.", "The conductivity is a mean over directions, for the perfect lattice as it is at 0 K, whether or not that survives to this temperature.", "The force constants were fitted to the forces in 40 randomly displaced supercells, with Born charges found by perturbation theory with PBEsol+U, on the crystal as relaxed in that, with a U of 3.32 eV on Co.", "The strongest bonds set the cubic forces' share, which says little of a loosely held atom.", "The carriers' medians are weighted by the heat that each mode carries, and that of the free path needn't be the product of the other two. These medians follow whichever modes still carry the heat, so more scattering can raise them.", "Branches are counted from the lowest at each wavevector.", "The phonons' mesh has 405 wavevectors, and a listed mode's share of the heat is that of all its equivalent wavevectors together. The modes nearest Γ also stand for the longer waves that the mesh misses, so their shares, and those of the lowest frequencies, depend on the mesh.", "Tunnelling between branches is in the conductivity, and is left out of the shares of the heat and of the medians.", "The heat capacity and the diffusivity too are the vibrations' alone.", "Wavevectors q are in the reciprocal axes of the conventional cell.", "The values leave out spin–orbit coupling.", "The remaining notes are on the crystal's structure and ground state.", "In our tests on oxides, the gap in r²SCAN with a U missed measured ones by 0.5 eV on average, and was about as often too wide as too narrow.", "r²SCAN+U can choose the wrong magnetic order, or give one to a crystal that really has none."], "caution": "Some of these results are doubtful; see the notes after them.", "structure": {"cell": {"a": 4.941, "c": 8.939}, "sites": [["Zn", "2b", 0, 0, 0], ["Co", "2c", "1/3", "2/3", 0.25], ["Te", "2d", "2/3", "1/3", 0.25], ["O", "12i", 0.0088, 0.3588, 0.135]], "relaxed_in": "r²SCAN+U (U = 2.3 eV on Co)", "starting_structure": "a calculated one from the Alexandria database"}, "values": {"conductivity_W_per_m_K": 3.1, "conductivity_by_axis_W_per_m_K": {"a": 3.5, "b": 3.5, "c": 2.3}, "isotopically_pure_conductivity_W_per_m_K": 3.1, "conductivity_in_100_nm_grains_W_per_m_K": 2.6, "conductivity_by_axis_within_one_100_nm_grain_W_per_m_K": {"a": 3.0, "b": 3.0, "c": 1.9}, "frequency_below_which_heat_is_carried_in_100_nm_grains_cm-1": {"50%": 87, "90%": 322}, "percent_of_heat_by_the_lowest_three_branches_in_100_nm_grains": 55, "lattice_thermal_diffusivity_mm2_per_s": 0.86, "isochoric_heat_capacity_MJ_per_m3_K": 3.6, "heat_carriers": {"median_free_path_nm": 12, "median_speed_km_per_s": 3.2, "median_lifetime_ps": 3.1, "percent_of_heat_capacity_that_carries_half_the_heat": 0.7}, "frequency_below_which_heat_is_carried_cm-1": {"50%": 73, "90%": 264}, "percent_of_heat_by_frequency_cm-1": {"0 to 50": 21, "50 to 100": 44, "100 to 150": 16, "150 to 200": 5, "200 to 250": 2, "250 to 300": 2, "300 to 350": 2, "350 to 400": 2, "over 400": 5}, "percent_of_heat_by_branch": {"1": 12, "2": 26, "3": 23, "4": 6, "5": 11, "6": 2, "7 to 54": 19}, "modes_that_carry_the_most_heat": [{"branch": 3, "at": "q = (1/9, 0, 0)", "equivalent_wavevectors": 6, "frequency_cm-1": 62, "speed_km_per_s": 7.0, "lifetime_ps": 8.1, "percent_of_heat": 8.9}, {"branch": 2, "at": "q = (1/9, 0, 0)", "equivalent_wavevectors": 6, "frequency_cm-1": 33, "speed_km_per_s": 3.7, "lifetime_ps": 25, "percent_of_heat": 7.8}, {"branch": 3, "at": "q = (1/9, 0, 1/5)", "equivalent_wavevectors": 12, "frequency_cm-1": 70, "speed_km_per_s": 6.2, "lifetime_ps": 4.2, "percent_of_heat": 6.2}, {"branch": 2, "at": "q = (1/9, 0, 1/5)", "equivalent_wavevectors": 12, "frequency_cm-1": 39, "speed_km_per_s": 3.3, "lifetime_ps": 11, "percent_of_heat": 4.5}, {"branch": 3, "at": "q = (0, 0, 1/5)", "equivalent_wavevectors": 2, "frequency_cm-1": 41, "speed_km_per_s": 5.4, "lifetime_ps": 20, "percent_of_heat": 4.1}, {"branch": 2, "at": "q = (1/9, 0, 2/5)", "equivalent_wavevectors": 12, "frequency_cm-1": 57, "speed_km_per_s": 3.1, "lifetime_ps": 9.1, "percent_of_heat": 2.7}, {"branch": 5, "at": "q = (1/9, 0, 2/5)", "equivalent_wavevectors": 12, "frequency_cm-1": 92, "speed_km_per_s": 4.7, "lifetime_ps": 3.5, "percent_of_heat": 2.3}, {"branch": 1, "at": "q = (1/9, 0, 1/5)", "equivalent_wavevectors": 12, "frequency_cm-1": 37, "speed_km_per_s": 3.3, "lifetime_ps": 4.7, "percent_of_heat": 1.9}], "heat_capacity_weighted_anharmonic_linewidth_percent_of_frequency": 4.3, "cubic_forces_at_classical_thermal_displacements_percent_of_harmonic": 19, "four_phonon_percent_of_heat_carrying_phonons_scattering": 13, "tunnelling_percent_of_conductivity": 15}, "ground_state": {"method": "r²SCAN+U", "program": "dft", "energy_above_hull_meV_per_atom": 60, "magnetic_order": "antiferromagnetic"}, "notes_on_the_results": {"notes": ["Those differ slightly, which adds to the error of any difference between the runs, and can by itself fail a check.", "The forces are those of the antiferromagnetic state that was calculated, at 0 K. Its spins or orbitals then have less symmetry than the crystal, so the fit averages the force constants over their domains, and misses the harmonic forces by 3.4%. Heat that the spins carry is left out, and so is their scattering of phonons. That scattering would lower the lattice's part, above all where the spins are disordered. In our test at 300 K, MnF₂, MnO and MnTe, and NiO and Fe₂O₃ with a U, came out at 0.7 to 1.4 times their measured conductivities, but Cr₂O₃ at 3.4 times.", "The conductivity would be 14% higher without four-phonon scattering, and 1% higher in the relaxation-time approximation.", "Our own correction for the longest sound waves, which phono3py's mesh samples poorly, gives 13% of the conductivity.", "The grains' walls are taken to scatter every phonon. The conductivity in grains includes 0.47 W/(m K) of tunnelling, which was calculated again with the walls' scattering added to the modes' widths. The values by axis within one grain include tunnelling.", "Tunnelling isn't calculated again for the mean values without four-phonon scattering and with one isotope of each element, but is held at 0.47 W/(m K).", "By the fitted force constants, the lowest optical mode at Γ is 76 cm⁻¹, moving the atoms mostly perpendicular to c, with 49% of its kinetic energy on Te, 32% on O and 20% on Co; and the lowest mode of the waves that double the cell, at A, is 49 cm⁻¹, moving the atoms mostly perpendicular to c, with 40% of its kinetic energy on Te, 28% on O, 18% on Co and 14% on Zn. A mode can be low because its atoms are heavy, so these shares needn't show which atom is held most loosely.", "At 600 K its phonons are strongly damped. Heat then also shifts their frequencies, which is left out, and can change the value by a third or more.", "A separate calculation of its harmonic spectrum, by frozen waves, found no imaginary mode at its own wavevectors."]}, "run_times": {"this_property": ["Drawing of randomly displaced supercells: 3 s on 4 vCPUs (Intel Xeon).", "r²SCAN+U single point, 43 runs (spin-polarised): from 76 s (108 atoms, 8 k-points) to 13 min (180 atoms, 9 k-points) on 16 vCPUs, summing to 3.0 h.", "r²SCAN+U single point (144 atoms, 4 k-points, spin-polarised): 11 min on 16 vCPUs (AMD EPYC).", "PBEsol+U single point, 2 runs (36 atoms, 24 k-points, spin-polarised): 29 to 37 s each on 4 vCPUs (AMD EPYC).", "PBEsol+U single point, 2 runs (36 atoms, spin-polarised): 25 s (108 k-points) and 29 s (128 k-points) on 16 vCPUs (AMD EPYC).", "PBEsol+U search for the lowest filling of the orbitals (36 atoms, 12 k-points, spin-polarised, light settings): 2.3 min on 4 vCPUs (AMD EPYC).", "PBEsol+U relaxation (36 atoms, 54 k-points, spin-polarised, 6 steps): 30 s on 16 vCPUs (AMD EPYC).", "PBEsol+U single point with band energies, 2 runs (36 atoms, 108 k-points, spin-polarised): 32 s (bands at 32 k-points) and 46 s (bands at 129 k-points) on 16 vCPUs (AMD EPYC).", "PBEsol+U DFPT permittivity and Born charges with their ground state (36 atoms, 108 k-points, further k-points of its own for the field's response, spin-polarised): 6.6 min on 16 vCPUs (Intel Xeon).", "phono3py and FourPhonon, phonon Boltzmann transport with three-phonon scattering and randomly sampled four-phonon processes, after a fit of force constants to given forces (18 atoms, 405 three-phonon q-points): 3.7 min on 16 vCPUs (AMD EPYC).", "Together these used 54 vCPU-hours."]}}